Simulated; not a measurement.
{"material": "amorphous Si₁O₀.₄₄N₁.₀₄ on 3C-SiC", "family": "amorphous insulators on silicon, germanium and other cubic channels", "design": {"channel": "3C-SiC", "host": "Si", "guest": null, "share": 0.5, "nitrogen": 0.7}, "what": "one periodic stack of amorphous Si₁O₀.₄₄N₁.₀₄ and 3C-SiC(001), with two interfaces", "formula": "C60N56O24Si114", "method": "A stack is periodic, with two abrupt interfaces on 3C-SiC(001), and has no native oxide, interlayer, hydrogen or fixed charge. Both of the channel's faces end in Si. The insulator has just enough extra anions to take the electrons of the faces' cut bonds. The insulator was melted and quenched between the faces by the learned potential PET-MAD, with every mass set to 25 u, under restraints that keep the channel whole, its back bonds free of anions, the anions apart and the film unpolarised. Then r²SCAN relaxed it for up to about eight steps at one k-point, with the channel's inner planes held, and lined up the two sides by the potentials at their atoms. The insulator's edges are medians over 5 cells of the glass alone, which PET-MAD quenched and r²SCAN relaxed. They are from PBE0 with 1/ε∞ of exact exchange, in one snapshot of PET-MAD's zero-point and 300 K vibrations. The channel's edges are HSE06's at r²SCAN's lattice, with the valence edge raised as spin–orbit coupling raises r²SCAN's. The code is our DFT code, but for the channel's lattice and spin–orbit shift and the glass's ε∞, which are VASP's.", "check_against_measurements": {"summary": "This method failed its check, against internal photoemission from one group on 12 channels and photoemission from seven groups on silicon. Between channels, a change in the insulator's conduction edge over the channel's valence edge was 0.68 eV off (root mean square), where 0.5 was allowed and predicting no change gives 0.70. A change of insulator was 0.69 eV off for electrons, against 0.64, and 0.87 for holes, against 0.92. Without silica, both were about twice as far off as predicting no change. Against internal photoemission, the conduction edges of insulators other than silica lay 0.5 eV too low on silicon, on average, and 0.5 eV too high on germanium. Barriers for holes were 0.7 eV too high on average, and Al₂O₃'s and HfO₂'s on silicon 0.9 to 2.3 eV too high. Nine of the alloy channels weren't compared, SiGe among them. The channel's gap, which the barrier for electrons subtracts, is unchecked, as are the density, the permittivity and the bonds.", "properties": {}}, "caveats": ["The potential feels no long-range field, and it sets where the ions near the interface end up, and so the interface's dipole. Melting eight pairs again in r²SCAN moved their mean barriers by up to 0.7 eV, and the standard errors leave that out.", "A stack has a gap if r²SCAN gives it over 0.3 eV at its one k-point. The others are averaged in, and the mean is unsound if they are the majority.", "By our own rule, a cell is partly crystallised if its cations' strongest Bragg peak is over half a perfect crystal's. Glassy ones have 0.15 to 0.4 of it, and some lie between.", "The hybrid's gaps of these glasses can miss those of real films by about 2 eV either way. Silica's is 9.9 eV against a measured 8.9 (Afanas'ev and Stesmans, 2000)."], "this_stack": {"electron_barrier_ev": 2.401, "hole_barrier_ev": 1.166, "r2scan_gap_at_one_k_point_ev": 2.022}, "mean_of_all_stacks": {"electron_barrier_ev": 3.211, "hole_barrier_ev": 0.356, "percent_with_a_gap": 80.0}, "partly_crystallised": false, "strongest_bragg_peak_of_the_cations": 0.302, "mean_atom_of_the_channel_faces": {"bonds_to_insulator_anions": 2.0, "bonds_to_insulator_cations": 0.2, "bonds_along_the_face": 0.0, "share_with_under_four_bonds": 0.0}, "largest_force_left_ev_angstrom": 0.059, "quench_ps": 13.8, "structure_from_learned_potential": {"lattice_angstrom": [[8.708, 4.354, 0.0], [-4.354, 8.708, 0.0], [0.0, 0.0, 30.669]], "sites_fractional": [["Si", 0.003, 0.0016, 0.4245], ["Si", 0.2984, 0.0967, 0.4238], ["Si", 0.1863, 0.3962, 0.4202], ["Si", 0.4635, 0.4827, 0.4291], ["Si", 0.4127, 0.7967, 0.4252], ["Si", 0.7011, 0.9009, 0.4239], ["Si", 0.5973, 0.1967, 0.4279], ["Si", 0.8992, 0.3025, 0.432], ["Si", 0.7517, 0.6009, 0.4274], ["Si", 0.1241, 0.7147, 0.4254], ["C", 0.2459, 0.2461, 0.3884], ["C", 0.352, 0.9461, 0.3901], ["C", 0.4455, 0.6414, 0.3905], ["C", 0.5409, 0.3442, 0.3921], ["C", 0.6518, 0.0523, 0.391], ["C", 0.744, 0.7486, 0.3894], ["C", 0.8415, 0.4538, 0.3957], ["C", 0.9478, 0.1552, 0.3925], ["C", 0.054, 0.8522, 0.3893], ["C", 0.1453, 0.5553, 0.3897], ["Si", 0.096, 0.1989, 0.3544], ["Si", 0.2026, 0.9003, 0.3539], ["Si", 0.2977, 0.5999, 0.354], ["Si", 0.3975, 0.2973, 0.3543], ["Si", 0.5012, 0.0004, 0.3549], ["Si", 0.5949, 0.6962, 0.3542], ["Si", 0.6942, 0.3992, 0.3568], ["Si", 0.8005, 0.1023, 0.3554], ["Si", 0.9001, 0.7976, 0.355], ["Si", 0.9929, 0.5026, 0.3563], ["C", 0.15, 0.05, 0.3194], ["C", 0.45, 0.15, 0.3194], ["C", 0.35, 0.45, 0.3194], ["C", 0.65, 0.55, 0.3194], ["C", 0.55, 0.85, 0.3194], ["C", 0.85, 0.95, 0.3194], ["C", 0.75, 0.25, 0.3194], ["C", 0.05, 0.35, 0.3194], ["C", 0.95, 0.65, 0.3194], ["C", 0.25, 0.75, 0.3194], ["Si", 0.0, 0.0, 0.2839], ["Si", 0.3, 0.1, 0.2839], ["Si", 0.2, 0.4, 0.2839], ["Si", 0.5, 0.5, 0.2839], ["Si", 0.4, 0.8, 0.2839], ["Si", 0.7, 0.9, 0.2839], ["Si", 0.6, 0.2, 0.2839], ["Si", 0.9, 0.3, 0.2839], ["Si", 0.8, 0.6, 0.2839], ["Si", 0.1, 0.7, 0.2839], ["C", 0.25, 0.25, 0.2484], ["C", 0.35, 0.95, 0.2484], ["C", 0.45, 0.65, 0.2484], ["C", 0.55, 0.35, 0.2484], ["C", 0.65, 0.05, 0.2484], ["C", 0.75, 0.75, 0.2484], ["C", 0.85, 0.45, 0.2484], ["C", 0.95, 0.15, 0.2484], ["C", 0.05, 0.85, 0.2484], ["C", 0.15, 0.55, 0.2484], ["Si", 0.1, 0.2, 0.213], ["Si", 0.2, 0.9, 0.213], ["Si", 0.3, 0.6, 0.213], ["Si", 0.4, 0.3, 0.213], ["Si", 0.5, 1.0, 0.213], ["Si", 0.6, 0.7, 0.213], ["Si", 0.7, 0.4, 0.213], ["Si", 0.8, 0.1, 0.213], ["Si", 0.9, 0.8, 0.213], ["Si", 1.0, 0.5, 0.213], ["C", 0.15, 0.05, 0.1775], ["C", 0.45, 0.15, 0.1775], ["C", 0.35, 0.45, 0.1775], ["C", 0.65, 0.55, 0.1775], ["C", 0.55, 0.85, 0.1775], ["C", 0.85, 0.95, 0.1775], ["C", 0.75, 0.25, 0.1775], ["C", 0.05, 0.35, 0.1775], ["C", 0.95, 0.65, 0.1775], ["C", 0.25, 0.75, 0.1775], ["Si", 0.0, 0.0, 0.142], ["Si", 0.3, 0.1, 0.142], ["Si", 0.2, 0.4, 0.142], ["Si", 0.5, 0.5, 0.142], ["Si", 0.4, 0.8, 0.142], ["Si", 0.7, 0.9, 0.142], ["Si", 0.6, 0.2, 0.142], ["Si", 0.9, 0.3, 0.142], ["Si", 0.8, 0.6, 0.142], ["Si", 0.1, 0.7, 0.142], ["C", 0.25, 0.25, 0.1065], ["C", 0.35, 0.95, 0.1065], ["C", 0.45, 0.65, 0.1065], ["C", 0.55, 0.35, 0.1065], ["C", 0.65, 0.05, 0.1065], ["C", 0.75, 0.75, 0.1065], ["C", 0.85, 0.45, 0.1065], ["C", 0.95, 0.15, 0.1065], ["C", 0.05, 0.85, 0.1065], ["C", 0.15, 0.55, 0.1065], ["Si", 0.0976, 0.2018, 0.0712], ["Si", 0.1979, 0.9038, 0.0711], ["Si", 0.302, 0.6074, 0.0702], ["Si", 0.402, 0.3031, 0.0721], ["Si", 0.5004, 0.9989, 0.0714], ["Si", 0.5955, 0.7002, 0.069], ["Si", 0.7005, 0.3985, 0.0699], ["Si", 0.8034, 0.0967, 0.0714], ["Si", 0.9012, 0.8008, 0.0702], ["Si", 0.9992, 0.5016, 0.0714], ["C", 0.1457, 0.0536, 0.0351], ["C", 0.4547, 0.1535, 0.0383], ["C", 0.3545, 0.4559, 0.0356], ["C", 0.644, 0.5499, 0.032], ["C", 0.546, 0.8514, 0.033], ["C", 0.8534, 0.9515, 0.0337], ["C", 0.7592, 0.2439, 0.036], ["C", 0.0495, 0.3544, 0.0355], ["C", 0.9515, 0.648, 0.0346], ["C", 0.2489, 0.7599, 0.0342], ["Si", 0.0028, 0.0009, 0.9959], ["Si", 0.2996, 0.1193, 0.005], ["Si", 0.2026, 0.4083, 0.0039], ["Si", 0.4998, 0.4716, 0.9948], ["Si", 0.3865, 0.835, 0.9946], ["Si", 0.7004, 0.8963, 0.9995], ["Si", 0.6106, 0.1823, 0.0027], ["Si", 0.9043, 0.2979, 0.999], ["Si", 0.7983, 0.5986, 0.9998], ["Si", 0.1017, 0.7057, 1.0], ["O", 0.7207, 0.7429, 0.8233], ["Si", 0.547, 0.1242, 0.8508], ["O", 0.5543, 0.2545, 0.5189], ["N", 0.2091, 0.1391, 0.7602], ["Si", 0.66, 0.4015, 0.8374], ["Si", 0.6243, 0.4132, 0.6712], ["N", 0.1798, 0.5501, 0.5316], ["N", 0.2962, 0.6318, 0.7959], ["N", 0.7253, 0.3531, 0.6269], ["N", 0.7774, 0.1476, 0.5617], ["N", 0.0333, 0.578, 0.826], ["Si", 0.3615, 0.468, 0.8115], ["N", 0.6556, 0.9087, 0.6046], ["Si", 0.4286, 0.9822, 0.7119], ["Si", 0.1696, 0.9624, 0.7677], ["N", 0.027, 0.387, 0.5933], ["N", 0.7506, 0.2406, 0.4618], ["N", 0.6146, 0.9785, 0.8634], ["Si", 0.5526, 0.3687, 0.921], ["N", 0.0357, 0.8395, 0.9665], ["Si", 0.8077, 0.201, 0.696], ["N", 0.8854, 0.8679, 0.8876], ["N", 0.9708, 0.1598, 0.9637], ["O", 0.3447, 0.0722, 0.5321], ["O", 0.1675, 0.2713, 0.531], ["Si", 0.1219, 0.2293, 0.5807], ["N", 0.7911, 0.421, 0.7998], ["Si", 0.9969, 0.9514, 0.8522], ["Si", 0.0281, 0.4039, 0.6974], ["Si", 0.2575, 0.9704, 0.5635], ["Si", 0.7039, 0.5401, 0.5023], ["N", 0.0381, 0.7205, 0.474], ["O", 0.0209, 0.9411, 0.7441], ["N", 0.8483, 0.4453, 0.9719], ["O", 0.1684, 0.5566, 0.9728], ["N", 0.178, 0.8392, 0.5392], ["N", 0.8343, 0.1498, 0.7482], ["Si", 0.1181, 0.5501, 0.5861], ["Si", 0.6976, 0.1854, 0.611], ["Si", 0.8934, 0.8041, 0.4891], ["N", 0.7703, 0.4274, 0.5337], ["N", 0.4546, 0.3807, 0.6566], ["O", 0.6546, 0.0422, 0.975], ["Si", 0.3996, 0.2232, 0.6366], ["Si", 0.0313, 0.8601, 0.5702], ["Si", 0.1954, 0.3166, 0.7473], ["N", 0.6248, 0.2404, 0.8136], ["N", 0.3996, 0.0736, 0.6655], ["O", 0.917, 0.6195, 0.9138], ["O", 0.3695, 0.903, 0.5968], ["O", 0.2551, 0.2655, 0.9816], ["N", 0.5478, 0.7069, 0.7511], ["O", 0.4454, 0.1416, 0.4488], ["O", 0.5571, 0.8494, 0.4485], ["Si", 0.1139, 0.479, 0.8677], ["Si", 0.376, 0.1736, 0.78], ["N", 0.0535, 0.3634, 0.4572], ["N", 0.1032, 0.0408, 0.583], ["Si", 0.7288, 0.2768, 0.7696], ["N", 0.856, 0.9352, 0.4529], ["N", 0.3746, 0.1192, 0.8317], ["N", 0.1372, 0.8754, 0.822], ["O", 0.3459, 0.9909, 0.976], ["Si", 0.1785, 0.403, 0.499], ["Si", 0.7504, 0.8935, 0.8502], ["N", 0.2531, 0.3848, 0.849], ["Si", 0.9323, 0.5114, 0.7851], ["Si", 0.3201, 0.6211, 0.9276], ["Si", 0.7272, 0.9117, 0.6562], ["Si", 0.5007, 0.1154, 0.541], ["N", 0.6595, 0.5877, 0.6752], ["N", 0.3563, 0.3509, 0.7694], ["N", 0.0349, 0.4072, 0.7533], ["N", 0.7601, 0.752, 0.9689], ["N", 0.9371, 0.5242, 0.6683], ["N", 0.6882, 0.3238, 0.7151], ["Si", 0.3213, 0.2347, 0.8712], ["Si", 0.8713, 0.9887, 0.7635], ["N", 0.8484, 0.8059, 0.6699], ["Si", 0.0496, 0.2038, 0.9132], ["N", 0.7402, 0.09, 0.6581], ["N", 0.2013, 0.3821, 0.6938], ["O", 0.6, 0.9861, 0.5258], ["N", 0.9508, 0.2667, 0.6717], ["Si", 0.7254, 0.2678, 0.5188], ["N", 0.3093, 0.8783, 0.7424], ["N", 0.5761, 0.3234, 0.9737], ["O", 0.7454, 0.8875, 0.7485], ["N", 0.2068, 0.6282, 0.884], ["N", 0.4372, 0.4933, 0.939], ["N", 0.3128, 0.4302, 0.4585], ["N", 0.5204, 0.1483, 0.5986], ["O", 0.5169, 0.4915, 0.8303], ["Si", 0.9001, 0.3865, 0.6319], ["N", 0.8689, 0.975, 0.8166], ["N", 0.5409, 0.8693, 0.6781], ["N", 0.7042, 0.4198, 0.892], ["N", 0.8774, 0.8715, 0.5417], ["N", 0.3878, 0.7538, 0.9487], ["O", 0.1516, 0.0483, 0.4491], ["Si", 0.5361, 0.6934, 0.6947], ["O", 0.2608, 0.2484, 0.6095], ["Si", 0.4913, 0.9658, 0.6268], ["Si", 0.7353, 0.9685, 0.5577], ["Si", 0.8277, 0.6478, 0.6859], ["Si", 0.1875, 0.7083, 0.5039], ["O", 0.8397, 0.6359, 0.7488], ["Si", 0.314, 0.4903, 0.6682], ["Si", 0.17, 0.7011, 0.8316], ["O", 0.0318, 0.6992, 0.5919], ["O", 0.0189, 0.1005, 0.8736], ["O", 0.2162, 0.1912, 0.9091], ["O", 0.486, 0.0894, 0.7488], ["N", 0.3716, 0.6285, 0.6985], ["N", 0.607, 0.5245, 0.457], ["Si", 0.8984, 0.7755, 0.9332], ["Si", 0.3675, 0.7091, 0.7515], ["N", 0.2798, 0.7404, 0.4567], ["Si", 0.8609, 0.4617, 0.9167], ["Si", 0.7053, 0.742, 0.7713], ["N", 0.4871, 0.2449, 0.8897], ["N", 0.0056, 0.3728, 0.8979], ["O", 0.2408, 0.5474, 0.623], ["N", 0.7822, 0.6751, 0.4802]]}, "structure_after_r2scan": {"lattice_angstrom": [[8.708, 4.354, 0.0], [-4.354, 8.708, 0.0], [0.0, 0.0, 30.669]], "sites_fractional": [["Si", 0.0048, 0.001, 0.4246], ["Si", 0.2995, 0.0963, 0.4238], ["Si", 0.1889, 0.3957, 0.4201], ["Si", 0.4673, 0.4831, 0.4288], ["Si", 0.4142, 0.7967, 0.425], ["Si", 0.7023, 0.9003, 0.4241], ["Si", 0.5981, 0.1958, 0.4277], ["Si", 0.901, 0.302, 0.4318], ["Si", 0.7557, 0.6018, 0.4273], ["Si", 0.1257, 0.7139, 0.4256], ["C", 0.247, 0.2457, 0.3884], ["C", 0.3525, 0.9459, 0.3902], ["C", 0.4469, 0.6419, 0.3905], ["C", 0.5422, 0.3442, 0.3921], ["C", 0.6527, 0.0517, 0.391], ["C", 0.7453, 0.7488, 0.3894], ["C", 0.8431, 0.4538, 0.3957], ["C", 0.9491, 0.1545, 0.3924], ["C", 0.055, 0.8512, 0.3896], ["C", 0.1467, 0.5549, 0.3898], ["Si", 0.0969, 0.1987, 0.3544], ["Si", 0.2029, 0.9002, 0.354], ["Si", 0.2987, 0.6003, 0.3541], ["Si", 0.3984, 0.2972, 0.3543], ["Si", 0.5014, 0.0003, 0.355], ["Si", 0.5958, 0.6965, 0.3542], ["Si", 0.6952, 0.3995, 0.3568], ["Si", 0.8012, 0.102, 0.3556], ["Si", 0.901, 0.7976, 0.3551], ["Si", 0.9942, 0.5027, 0.3562], ["C", 0.15, 0.05, 0.3194], ["C", 0.45, 0.15, 0.3194], ["C", 0.35, 0.45, 0.3194], ["C", 0.65, 0.55, 0.3194], ["C", 0.55, 0.85, 0.3194], ["C", 0.85, 0.95, 0.3194], ["C", 0.75, 0.25, 0.3194], ["C", 0.05, 0.35, 0.3194], ["C", 0.95, 0.65, 0.3194], ["C", 0.25, 0.75, 0.3194], ["Si", 0.0, 0.0, 0.2839], ["Si", 0.3, 0.1, 0.2839], ["Si", 0.2, 0.4, 0.2839], ["Si", 0.5, 0.5, 0.2839], ["Si", 0.4, 0.8, 0.2839], ["Si", 0.7, 0.9, 0.2839], ["Si", 0.6, 0.2, 0.2839], ["Si", 0.9, 0.3, 0.2839], ["Si", 0.8, 0.6, 0.2839], ["Si", 0.1, 0.7, 0.2839], ["C", 0.25, 0.25, 0.2484], ["C", 0.35, 0.95, 0.2484], ["C", 0.45, 0.65, 0.2484], ["C", 0.55, 0.35, 0.2484], ["C", 0.65, 0.05, 0.2484], ["C", 0.75, 0.75, 0.2484], ["C", 0.85, 0.45, 0.2484], ["C", 0.95, 0.15, 0.2484], ["C", 0.05, 0.85, 0.2484], ["C", 0.15, 0.55, 0.2484], ["Si", 0.1, 0.2, 0.213], ["Si", 0.2, 0.9, 0.213], ["Si", 0.3, 0.6, 0.213], ["Si", 0.4, 0.3, 0.213], ["Si", 0.5, 1.0, 0.213], ["Si", 0.6, 0.7, 0.213], ["Si", 0.7, 0.4, 0.213], ["Si", 0.8, 0.1, 0.213], ["Si", 0.9, 0.8, 0.213], ["Si", 1.0, 0.5, 0.213], ["C", 0.15, 0.05, 0.1775], ["C", 0.45, 0.15, 0.1775], ["C", 0.35, 0.45, 0.1775], ["C", 0.65, 0.55, 0.1775], ["C", 0.55, 0.85, 0.1775], ["C", 0.85, 0.95, 0.1775], ["C", 0.75, 0.25, 0.1775], ["C", 0.05, 0.35, 0.1775], ["C", 0.95, 0.65, 0.1775], ["C", 0.25, 0.75, 0.1775], ["Si", 0.0, 0.0, 0.142], ["Si", 0.3, 0.1, 0.142], ["Si", 0.2, 0.4, 0.142], ["Si", 0.5, 0.5, 0.142], ["Si", 0.4, 0.8, 0.142], ["Si", 0.7, 0.9, 0.142], ["Si", 0.6, 0.2, 0.142], ["Si", 0.9, 0.3, 0.142], ["Si", 0.8, 0.6, 0.142], ["Si", 0.1, 0.7, 0.142], ["C", 0.25, 0.25, 0.1065], ["C", 0.35, 0.95, 0.1065], ["C", 0.45, 0.65, 0.1065], ["C", 0.55, 0.35, 0.1065], ["C", 0.65, 0.05, 0.1065], ["C", 0.75, 0.75, 0.1065], ["C", 0.85, 0.45, 0.1065], ["C", 0.95, 0.15, 0.1065], ["C", 0.05, 0.85, 0.1065], ["C", 0.15, 0.55, 0.1065], ["Si", 0.0977, 0.201, 0.0713], ["Si", 0.1984, 0.903, 0.071], ["Si", 0.3026, 0.6066, 0.07], ["Si", 0.4025, 0.3028, 0.0718], ["Si", 0.5006, 0.9988, 0.0713], ["Si", 0.5961, 0.6997, 0.069], ["Si", 0.7008, 0.3979, 0.0697], ["Si", 0.8037, 0.0963, 0.0713], ["Si", 0.9014, 0.8002, 0.0702], ["Si", 0.999, 0.5009, 0.0715], ["C", 0.1465, 0.0529, 0.0355], ["C", 0.455, 0.1528, 0.0383], ["C", 0.3553, 0.4555, 0.0355], ["C", 0.6444, 0.5493, 0.0321], ["C", 0.5468, 0.8508, 0.0334], ["C", 0.8538, 0.951, 0.0338], ["C", 0.7593, 0.2429, 0.0362], ["C", 0.0491, 0.3525, 0.0364], ["C", 0.9508, 0.6476, 0.0353], ["C", 0.2498, 0.7589, 0.0344], ["Si", 0.0046, 0.9994, 0.9964], ["Si", 0.2998, 0.1184, 0.0053], ["Si", 0.201, 0.4078, 0.0048], ["Si", 0.5008, 0.4726, 0.9946], ["Si", 0.3879, 0.8341, 0.9957], ["Si", 0.7012, 0.8957, 0.9998], ["Si", 0.6108, 0.1819, 0.0032], ["Si", 0.9057, 0.2966, 0.9995], ["Si", 0.7994, 0.598, 0.0002], ["Si", 0.1022, 0.7015, 0.0007], ["O", 0.7292, 0.7395, 0.8232], ["Si", 0.554, 0.1188, 0.8511], ["O", 0.556, 0.2519, 0.5192], ["N", 0.2162, 0.1355, 0.76], ["Si", 0.6694, 0.3957, 0.8378], ["Si", 0.6325, 0.4099, 0.6716], ["N", 0.1857, 0.5471, 0.5315], ["N", 0.305, 0.628, 0.7957], ["N", 0.7331, 0.3494, 0.6274], ["N", 0.7816, 0.1462, 0.5612], ["N", 0.042, 0.5753, 0.8263], ["Si", 0.3706, 0.4647, 0.8117], ["N", 0.6622, 0.9069, 0.6047], ["Si", 0.4356, 0.9791, 0.7123], ["Si", 0.1773, 0.9588, 0.7678], ["N", 0.0338, 0.3827, 0.5932], ["N", 0.7521, 0.2402, 0.4617], ["N", 0.6189, 0.9713, 0.8637], ["Si", 0.5606, 0.3652, 0.9211], ["N", 0.0378, 0.8374, 0.9674], ["Si", 0.8172, 0.1974, 0.6961], ["N", 0.8917, 0.8657, 0.8878], ["N", 0.9736, 0.159, 0.964], ["O", 0.3502, 0.068, 0.5331], ["O", 0.1755, 0.2688, 0.5309], ["Si", 0.1289, 0.2259, 0.5806], ["N", 0.7995, 0.4167, 0.8], ["Si", 0.0038, 0.9493, 0.8527], ["Si", 0.036, 0.402, 0.6976], ["Si", 0.2634, 0.9664, 0.5644], ["Si", 0.7067, 0.5386, 0.5022], ["N", 0.0428, 0.7217, 0.4749], ["O", 0.0293, 0.936, 0.744], ["N", 0.85, 0.4442, 0.9724], ["O", 0.1595, 0.5519, 0.9763], ["N", 0.1851, 0.8347, 0.5403], ["N", 0.8428, 0.1453, 0.7482], ["Si", 0.1248, 0.546, 0.5859], ["Si", 0.7049, 0.1825, 0.611], ["Si", 0.8965, 0.8027, 0.4892], ["N", 0.7675, 0.4261, 0.535], ["N", 0.4625, 0.3778, 0.6568], ["O", 0.655, 0.042, 0.9758], ["Si", 0.4063, 0.2205, 0.637], ["Si", 0.037, 0.8563, 0.5704], ["Si", 0.2039, 0.3138, 0.7474], ["N", 0.6369, 0.234, 0.8146], ["N", 0.4083, 0.0715, 0.6661], ["O", 0.9222, 0.6185, 0.9143], ["O", 0.3753, 0.8997, 0.5981], ["O", 0.2544, 0.2648, 0.9824], ["N", 0.557, 0.7029, 0.7509], ["O", 0.4464, 0.141, 0.4486], ["O", 0.5583, 0.8488, 0.4485], ["Si", 0.124, 0.4771, 0.8682], ["Si", 0.3818, 0.1693, 0.7803], ["N", 0.0569, 0.3619, 0.4574], ["N", 0.1081, 0.037, 0.5831], ["Si", 0.7375, 0.2716, 0.7699], ["N", 0.858, 0.9338, 0.4531], ["N", 0.3817, 0.1161, 0.832], ["N", 0.1445, 0.8732, 0.822], ["O", 0.3442, 0.9883, 0.9767], ["Si", 0.1833, 0.4006, 0.4987], ["Si", 0.7571, 0.8901, 0.8502], ["N", 0.2637, 0.3833, 0.85], ["Si", 0.9399, 0.5077, 0.7854], ["Si", 0.3446, 0.6271, 0.9227], ["Si", 0.7341, 0.909, 0.6562], ["Si", 0.5057, 0.1124, 0.5414], ["N", 0.6681, 0.5846, 0.6751], ["N", 0.3635, 0.3467, 0.7699], ["N", 0.043, 0.4042, 0.7536], ["N", 0.7622, 0.752, 0.9692], ["N", 0.9449, 0.521, 0.6682], ["N", 0.6974, 0.32, 0.7153], ["Si", 0.3289, 0.2312, 0.8718], ["Si", 0.8802, 0.9842, 0.7636], ["N", 0.856, 0.8036, 0.6697], ["Si", 0.0559, 0.2021, 0.914], ["N", 0.7497, 0.087, 0.6579], ["N", 0.2094, 0.3813, 0.6942], ["O", 0.6049, 0.9834, 0.5261], ["N", 0.96, 0.2643, 0.672], ["Si", 0.7268, 0.2676, 0.5184], ["N", 0.3174, 0.8747, 0.7426], ["N", 0.5754, 0.3223, 0.9741], ["O", 0.7547, 0.8831, 0.7485], ["N", 0.2187, 0.629, 0.8831], ["N", 0.4463, 0.493, 0.9373], ["N", 0.316, 0.4297, 0.4583], ["N", 0.5269, 0.1451, 0.599], ["O", 0.5269, 0.4866, 0.8299], ["Si", 0.9076, 0.3824, 0.632], ["N", 0.8762, 0.9723, 0.8169], ["N", 0.55, 0.8673, 0.6784], ["N", 0.713, 0.4147, 0.8924], ["N", 0.8831, 0.8699, 0.542], ["N", 0.3993, 0.7524, 0.9501], ["O", 0.1532, 0.0481, 0.4492], ["Si", 0.5448, 0.6904, 0.6944], ["O", 0.2676, 0.2428, 0.6097], ["Si", 0.4984, 0.9648, 0.6272], ["Si", 0.7412, 0.967, 0.5576], ["Si", 0.8364, 0.6451, 0.6851], ["Si", 0.1924, 0.7063, 0.504], ["O", 0.8486, 0.6322, 0.749], ["Si", 0.3219, 0.4875, 0.6679], ["Si", 0.1781, 0.6989, 0.8309], ["O", 0.0372, 0.6943, 0.5918], ["O", 0.0254, 0.0982, 0.8742], ["O", 0.2228, 0.1885, 0.9095], ["O", 0.4933, 0.085, 0.7495], ["N", 0.3804, 0.6252, 0.6984], ["N", 0.61, 0.5262, 0.4569], ["Si", 0.9022, 0.7744, 0.9337], ["Si", 0.3768, 0.7056, 0.7515], ["N", 0.2828, 0.7395, 0.4568], ["Si", 0.8683, 0.4603, 0.9175], ["Si", 0.7145, 0.738, 0.7713], ["N", 0.4951, 0.2403, 0.8901], ["N", 0.0146, 0.3726, 0.8988], ["O", 0.2478, 0.5431, 0.6227], ["N", 0.788, 0.672, 0.4804]]}, "definitions": "The barrier for holes is the channel's valence edge less the insulator's, and that for electrons is the insulator's conduction edge less the channel's. By our own rule, the glass's valence edge passes over one filled level for every 20 anions, which in oxides usually puts it 0.2 to 0.7 eV under the highest, and with nitrogen can put it further. Its conduction edge passes over up to as many empty levels that are spread over fewer than ten atoms.", "run_times": ["r²SCAN and HSE06 on the channel's crystal in our DFT code (8 atoms): 9 s on 16 vCPUs (AMD EPYC).", "melt, quench and vibrations of the glass with PET-MAD, 6 runs (129 atoms): 2,822 to 3,154 s each on 4 vCPUs (AMD EPYC).", "r²SCAN relaxation of the glass in our DFT code, 5 runs (129 atoms): 83 to 142 s each on 16 vCPUs (AMD EPYC, Intel Xeon).", "levels of the glass in our DFT code, once with HSE06 and twice with dielectric-dependent PBE0, 5 runs (129 atoms): 141 to 441 s each on 16 vCPUs (AMD EPYC, Intel Xeon).", "r²SCAN relaxation of the glass in our DFT code, with no result: 363 s on 16 vCPUs (Intel Xeon).", "melt and quench of the insulator on the channel with PET-MAD, 10 runs (254 atoms): 746 to 1,854 s each on 16 vCPUs (AMD EPYC, Intel Xeon).", "r²SCAN relaxation of the stack in our DFT code, 10 runs (254 atoms): 53 to 211 s each on 16 vCPUs (AMD EPYC, Intel Xeon)."]}